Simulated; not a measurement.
{"material": "amorphous SiO₂/largely crystalline HfO₂ with an oxide layer of 50% Lu and 50% Y", "family": "dipole layers between amorphous silica and largely crystalline hafnia", "design": {"dopant": "Lu", "codopant": "Y", "share": 50}, "added_cations_1e14_per_cm2": {"Lu": 3.63, "Y": 3.63}, "method": "Learned potentials made this structure. NEP89 quenched the two films, and PET-MAD relaxed them, and then, with every mass set to 25 u, melted the middle of the stack at 5000 K, held it at 3200 K for 4.5 ps, cooled it to 1400 K in 9 ps and then to 100 K, and relaxed it. r²SCAN at 500 eV (PAW, Γ point, dipole correction) then relaxed it for up to 12 steps, towards 0.12 eV/Å. Atoms tagged 0 stayed where the potentials put them, and those tagged 2 moved as one body. The undoped stacks' and crystalline oxides' values were calculated beforehand in the DFT code, with the same PAW files. A threshold shift is the vacuum step of a blank, which is the same stack with a layer of HfO₂, less this stack's.", "check_against_measurements": "This method missed its check: for six elements, differences between mean shifts were 0.32 V off, where 0.25 was allowed and predicting no change gives 0.44. That supports a large change's direction, and not its size. The other quantities are unchecked. No measured shift was compared for Lu. Measured with Y alone, in other stacks: −0.14 V for 0.1 nm of its oxide, and −0.22 V for 0.7 nm (Zheng et al., IEEE Transactions on Electron Devices, 2022).", "limits": "There is no silicon channel, gate metal or fixed charge, and the layer was put at the interface by hand. The potentials have no explicit long-range electrostatics. PET-MAD's energies favour large dipoles more than r²SCAN's do, so it probably exaggerates differences between layers. The slab's free faces can set its gap. The melt's height is fixed by an assumed volume for each oxide, which the added thickness mostly repeats.", "note": "This is one small glass. Its step scatters from glass to glass by 0.6 to 1.2 V, depending on the layer, so only the mean of many is a prediction. A state's shares are as the DFT code divides it among the atoms, and another division would give other shares.", "zero_of_the_shifts": "The blank only adds HfO₂ to HfO₂, which should shift nothing, yet its vacuum step lies 0.26 ± 0.05 V from that of the stack with no layer, for an unknown cause. So the zero of these shifts is unsure by about that much, and those from the blank were mostly more negative than the measured ones.", "threshold_shift_of_all_cells_V": {"mean": -0.373, "standard_error": 0.077, "cells": 128, "mean_from_the_stack_with_no_layer": -0.108}, "r2SCAN": {"vacuum_step_hafnia_less_silica_eV": -1.035, "slab_gap_eV": 4.222, "highest_filled_state_shares": {"O": 0.95, "Si": 0.0, "Hf": 0.05, "Y": 0.0, "Lu": 0.0}, "lowest_empty_state_shares": {"O": 0.58, "Si": 0.03, "Hf": 0.24, "Y": 0.03, "Lu": 0.12}, "threshold_shift_V": -0.654, "largest_force_left_eV_per_angstrom": 0.105, "dopants": {"Lu": {"effective_coordination_number": 4.62, "oxygen_bond_angstrom": 2.189, "share_of_its_oxygens_on_Si": 0.53, "share_of_its_oxygens_on_Hf": 0.53}, "Y": {"effective_coordination_number": 5.51, "oxygen_bond_angstrom": 2.278, "share_of_its_oxygens_on_Si": 0.52, "share_of_its_oxygens_on_Hf": 0.62}}, "Si_O_Si_bridges": 39, "oxygens_on_one_Si": 18, "O_O_bonds": 0}, "structure_from_the_learned_potentials": {"cell_angstrom": [10.5, 10.5, 29.0], "elements": "O O O O O O O O O Si O O Si Si O Si Si Si O O O O O O O Si O O O O O Si O O O O O O O O O O Si Si Si O Si O O O Si O O O Si Si O O Si Si Si O Si O Si Si O O Si O Si Si O Hf O O O O O O O Hf Hf O O O Hf Hf O Hf O O O Hf Hf O Hf O O O Hf O O O O O O Hf O O O O Hf O O Hf O Hf Hf O O O O Hf O Hf O O O O O Hf O Hf Hf O Hf Hf O Hf O Hf O O Y O Y O Y O O Y Lu O Lu O Lu O O O Lu O O O", "tags": "10010001001010111010110111011000110111100011001000000010111011111011000022212112122111212112221111111212121121222111112212211211122222122122212211111111111111111111", "positions_angstrom": [[1.876, 1.879, 10.593], [7.977, 2.748, 6.967], [0.426, 9.484, 7.549], [2.122, 7.627, 11.588], [2.584, 2.646, 5.839], [4.185, 0.449, 6.3], [9.515, 9.741, 5.362], [1.622, 5.622, 10.006], [2.039, 4.202, 7.866], [7.746, 1.691, 8.162], [9.805, 8.533, 12.567], [6.371, 1.012, 7.706], [2.569, 0.822, 9.542], [0.568, 9.525, 5.923], [2.962, 8.673, 15.308], [5.317, 5.104, 9.824], [1.72, 6.051, 11.565], [9.56, 9.828, 8.337], [6.391, 0.005, 10.499], [1.297, 8.131, 5.425], [8.645, 5.881, 10.261], [4.178, 0.812, 9.665], [8.597, 4.931, 5.725], [5.83, 7.658, 13.17], [7.674, 2.13, 9.736], [0.989, 1.648, 11.94], [0.085, 3.268, 6.337], [7.896, 5.969, 12.802], [5.886, 6.246, 10.869], [8.351, 9.051, 7.581], [9.152, 0.88, 8.167], [5.559, 10.349, 6.958], [1.576, 1.492, 13.444], [0.273, 5.81, 12.304], [2.138, 6.81, 7.601], [4.436, 8.768, 10.592], [9.639, 9.327, 9.883], [4.005, 3.04, 13.425], [10.306, 2.753, 12.143], [9.245, 4.48, 8.309], [2.243, 1.184, 7.992], [7.773, 6.522, 7.676], [6.301, 6.314, 12.469], [2.971, 8.978, 11.253], [9.147, 3.828, 6.801], [1.614, 5.299, 5.542], [4.207, 4.249, 12.396], [8.038, 7.598, 5.34], [1.598, 0.23, 5.59], [6.657, 4.666, 8.936], [1.607, 3.85, 6.347], [4.051, 5.562, 8.859], [10.165, 6.702, 6.705], [6.602, 9.758, 5.819], [7.309, 1.238, 11.082], [1.216, 6.734, 6.266], [0.469, 0.074, 11.831], [9.494, 5.016, 14.78], [5.1, 9.96, 9.708], [2.69, 1.112, 6.422], [2.134, 7.375, 15.919], [2.863, 5.187, 12.323], [9.625, 9.714, 11.458], [3.173, 9.669, 12.71], [7.553, 7.682, 16.391], [8.066, 5.465, 8.857], [4.678, 3.969, 10.837], [8.486, 0.306, 11.737], [8.619, 6.443, 6.304], [5.19, 9.317, 8.19], [2.451, 5.576, 8.614], [8.099, 9.102, 5.97], [5.5, 4.04, 21.843], [4.031, 7.541, 23.23], [2.735, 2.294, 23.605], [4.1, 6.102, 19.339], [5.177, 9.29, 23.656], [1.642, 2.296, 19.971], [6.414, 7.545, 18.466], [8.03, 4.042, 21.653], [4.42, 0.55, 17.943], [6.617, 5.79, 22.134], [1.366, 2.293, 22.13], [8.698, 8.164, 17.47], [1.888, 3.881, 17.969], [8.076, 2.539, 15.299], [1.368, 9.292, 22.128], [9.597, 6.872, 13.867], [10.428, 2.29, 23.657], [0.512, 2.354, 18.119], [2.808, 5.929, 15.772], [2.736, 9.295, 23.603], [2.734, 5.796, 23.604], [4.03, 0.54, 23.233], [2.998, 4.139, 19.542], [9.926, 0.24, 14.854], [8.322, 4.31, 16.245], [9.511, 2.357, 19.695], [2.168, 9.823, 10.08], [1.648, 0.608, 17.999], [5.793, 5.635, 18.33], [2.78, 7.542, 21.646], [6.277, 0.35, 14.483], [5.175, 5.79, 23.656], [9.508, 0.715, 17.699], [7.985, 5.793, 23.61], [5.08, 2.631, 16.105], [2.982, 0.55, 19.48], [0.25, 4.043, 21.844], [1.572, 9.26, 19.956], [0.251, 7.543, 21.843], [10.429, 9.292, 23.656], [9.281, 7.542, 23.236], [6.903, 2.277, 19.916], [6.768, 5.516, 20.022], [5.508, 2.301, 18.125], [1.669, 5.779, 20.049], [8.3, 0.69, 19.485], [4.029, 4.04, 23.234], [8.031, 0.542, 21.651], [9.339, 9.329, 19.706], [7.987, 2.294, 23.611], [8.032, 7.541, 21.652], [8.411, 4.078, 19.547], [7.024, 3.938, 17.934], [6.618, 2.292, 22.136], [9.197, 5.946, 19.438], [6.824, 9.541, 19.958], [0.726, 7.575, 14.98], [2.78, 0.542, 21.647], [5.502, 0.542, 21.844], [9.283, 0.541, 23.234], [0.252, 0.542, 21.84], [1.366, 5.794, 22.13], [2.644, 7.488, 19.518], [5.177, 2.291, 23.66], [6.618, 9.292, 22.133], [5.679, 9.478, 18.304], [5.504, 7.541, 21.842], [9.28, 4.041, 23.237], [7.986, 9.294, 23.608], [8.224, 7.64, 19.548], [2.778, 4.042, 21.649], [10.428, 5.792, 23.658], [0.255, 9.398, 18.072], [6.958, 2.337, 12.192], [1.185, 9.711, 13.918], [4.434, 4.145, 17.945], [3.026, 3.761, 16.049], [8.314, 7.883, 14.971], [6.335, 8.825, 16.305], [4.917, 9.171, 14.259], [10.314, 2.281, 14.488], [6.952, 0.645, 17.828], [9.097, 4.532, 11.697], [5.484, 5.029, 13.117], [8.0, 0.29, 15.85], [1.806, 7.723, 17.532], [4.131, 2.329, 19.65], [9.562, 3.879, 17.646], [5.949, 2.37, 14.144], [1.071, 2.607, 16.038], [4.035, 9.054, 19.373], [7.104, 6.081, 16.497]]}, "structure_after_r2SCAN": {"cell_angstrom": [10.5, 10.5, 29.0], "elements": "O O O O O O O O O Si O O Si Si O Si Si Si O O O O O O O Si O O O O O Si O O O O O O O O O O Si Si Si O Si O O O Si O O O Si Si O O Si Si Si O Si O Si Si O O Si O Si Si O Hf O O O O O O O Hf Hf O O O Hf Hf O Hf O O O Hf Hf O Hf O O O Hf O O O O O O Hf O O O O Hf O O Hf O Hf Hf O O O O Hf O Hf O O O O O Hf O Hf Hf O Hf Hf O Hf O Hf O O Y O Y O Y O O Y Lu O Lu O Lu O O O Lu O O O", "tags": "10010001001010111010110111011000110111100011001000000010111011111011000022212112122111212112221111111212121121222111112212211211122222122122212211111111111111111111", "positions_angstrom": [[1.924, 1.983, 10.55], [7.977, 2.748, 6.967], [0.426, 9.484, 7.549], [2.032, 7.732, 11.528], [2.584, 2.646, 5.839], [4.185, 0.449, 6.3], [9.515, 9.741, 5.362], [1.587, 5.671, 9.97], [2.039, 4.202, 7.866], [7.746, 1.691, 8.162], [9.812, 8.679, 12.503], [6.371, 1.012, 7.706], [2.579, 0.882, 9.529], [0.568, 9.525, 5.923], [2.802, 8.865, 15.153], [5.315, 5.129, 9.797], [1.629, 6.159, 11.508], [9.56, 9.828, 8.337], [6.35, 0.074, 10.534], [1.297, 8.131, 5.425], [8.618, 5.875, 10.269], [4.184, 0.854, 9.647], [8.597, 4.931, 5.725], [5.626, 7.787, 13.058], [7.657, 2.166, 9.705], [0.979, 1.777, 11.854], [0.085, 3.268, 6.337], [7.762, 6.212, 12.708], [5.821, 6.327, 10.795], [8.351, 9.051, 7.581], [9.152, 0.88, 8.167], [5.559, 10.349, 6.958], [1.502, 1.602, 13.373], [0.19, 5.934, 12.234], [2.138, 6.81, 7.601], [4.383, 8.816, 10.564], [9.584, 9.343, 9.873], [3.868, 3.171, 13.33], [10.291, 2.878, 12.022], [9.245, 4.48, 8.309], [2.243, 1.184, 7.992], [7.773, 6.522, 7.676], [6.176, 6.46, 12.397], [2.902, 9.053, 11.176], [9.147, 3.828, 6.801], [1.614, 5.299, 5.542], [4.118, 4.381, 12.328], [8.038, 7.598, 5.34], [1.598, 0.23, 5.59], [6.657, 4.666, 8.936], [1.607, 3.85, 6.347], [4.051, 5.562, 8.859], [10.165, 6.702, 6.705], [6.602, 9.758, 5.819], [7.282, 1.33, 11.064], [1.216, 6.734, 6.266], [0.42, 0.231, 11.692], [9.307, 5.062, 14.438], [5.09, 9.994, 9.701], [2.69, 1.112, 6.422], [1.993, 7.556, 15.749], [2.801, 5.335, 12.267], [9.592, 9.84, 11.403], [3.068, 9.824, 12.585], [7.372, 7.912, 16.122], [8.066, 5.465, 8.857], [4.654, 4.019, 10.818], [8.441, 0.402, 11.734], [8.619, 6.443, 6.304], [5.19, 9.317, 8.19], [2.451, 5.576, 8.614], [8.099, 9.102, 5.97], [5.273, 4.312, 21.557], [3.804, 7.813, 22.944], [2.508, 2.566, 23.319], [3.887, 6.385, 18.988], [4.95, 9.562, 23.37], [1.419, 2.558, 19.693], [6.231, 7.784, 18.2], [7.803, 4.314, 21.367], [4.229, 0.798, 17.695], [6.39, 6.062, 21.847], [1.139, 2.565, 21.844], [8.475, 8.511, 17.192], [1.697, 4.155, 17.703], [7.929, 2.671, 15.112], [1.14, 9.564, 21.842], [9.481, 7.039, 13.716], [10.201, 2.562, 23.371], [0.328, 2.624, 17.88], [2.73, 6.147, 15.603], [2.509, 9.567, 23.316], [2.507, 6.068, 23.318], [3.803, 0.812, 22.947], [2.803, 4.425, 19.263], [9.858, 0.35, 14.774], [8.139, 4.486, 15.99], [9.291, 2.638, 19.44], [2.122, 9.888, 9.998], [1.461, 0.876, 17.715], [5.602, 5.88, 18.03], [2.553, 7.814, 21.359], [6.149, 0.517, 14.265], [4.948, 6.062, 23.369], [9.317, 1.007, 17.453], [7.758, 6.065, 23.323], [4.938, 2.843, 15.898], [2.775, 0.796, 19.205], [0.023, 4.315, 21.557], [1.363, 9.538, 19.665], [0.024, 7.815, 21.556], [10.202, 9.564, 23.37], [9.054, 7.814, 22.949], [6.689, 2.535, 19.64], [6.517, 5.73, 19.737], [5.317, 2.532, 17.913], [1.468, 6.043, 19.773], [8.112, 0.958, 19.223], [3.802, 4.312, 22.947], [7.804, 0.814, 21.365], [9.156, 9.615, 19.428], [7.76, 2.566, 23.324], [7.805, 7.813, 21.365], [8.198, 4.356, 19.278], [6.84, 4.176, 17.645], [6.391, 2.564, 21.849], [8.949, 6.23, 19.142], [6.619, 9.784, 19.69], [0.582, 7.694, 14.843], [2.553, 0.814, 21.361], [5.275, 0.814, 21.557], [9.056, 0.812, 22.948], [0.025, 0.814, 21.553], [1.138, 6.066, 21.843], [2.443, 7.753, 19.256], [4.95, 2.563, 23.374], [6.391, 9.564, 21.847], [5.476, 9.709, 18.039], [5.277, 7.813, 21.556], [9.053, 4.313, 22.951], [7.759, 9.566, 23.322], [8.023, 7.948, 19.274], [2.551, 4.314, 21.363], [10.2, 6.064, 23.372], [0.068, 9.678, 17.769], [7.014, 2.524, 12.114], [1.1, 9.844, 13.806], [4.258, 4.368, 17.706], [2.888, 3.96, 15.806], [8.174, 8.129, 14.732], [6.113, 9.002, 16.044], [4.767, 9.357, 14.092], [10.17, 2.409, 14.326], [6.762, 0.849, 17.573], [8.955, 4.584, 11.796], [5.405, 5.144, 13.06], [7.868, 0.414, 15.66], [1.598, 7.95, 17.316], [3.908, 2.579, 19.398], [9.39, 4.155, 17.38], [5.843, 2.53, 14.001], [0.917, 2.846, 15.82], [3.835, 9.308, 19.103], [6.975, 6.309, 16.229]]}, "run_times": ["melt and quench of 2 cells with the learned potential PET-MAD, 64 runs (164 atoms): 2,047 to 5,212 s each on 4 vCPUs (AMD EPYC, Intel Xeon).", "r²SCAN relaxation, 128 runs (164 atoms): 135 to 1,045 s each on 16 vCPUs (AMD EPYC, Intel Xeon).", "HSE06 single point, 4 runs (164 atoms): 810 to 1,024 s each on 16 vCPUs (Intel Xeon)."]}